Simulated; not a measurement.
{"formula": "Ac2TiN3H", "space_group": "Immm", "property": "band gap", "method": {"name": "HSE06, without phonons or spin–orbit coupling, but for the values that name the coupling", "program": "dft", "known_error": "In our tests on 27 semiconductors to which it gave under 1 eV, HSE06 missed the measured gap by 0.2 eV on average."}, "notes": ["The change that spin–orbit coupling makes to the gap is from HSE06 made self-consistent with it.", "Coordinates of k are in the reciprocal axes of the conventional cell."], "values": {"band_gap_eV": 0.86, "gap_type": "direct", "valence_top_at": "zone-boundary point k = (0.5, 0, 0.5)", "conduction_bottom_at": "zone-boundary point k = (0.5, 0, 0.5)", "least_direct_gap_eV": 0.86, "band_gap_with_spin_orbit_eV": 0.85, "least_direct_gap_with_spin_orbit_eV": 0.85}, "structure": {"cell": {"a": 3.836, "b": 4.064, "c": 13.413}, "sites": [["Ac", "4i", 0, 0, 0.3532], ["Ti", "2a", 0, 0, 0], ["N", "2d", 0.5, 0, 0.5], ["N", "4i", 0, 0, 0.1547], ["H", "2b", 0, 0.5, 0.5]], "relaxed_in": "r²SCAN", "starting_structure": "a calculated one from the Alexandria database"}, "ground_state": {"method": "r²SCAN", "program": "dft", "energy_above_hull_meV_per_atom": 4, "band_gap_eV": 0.25, "band_gap_with_spin_orbit_eV": 0.24, "magnetic_order": "none"}, "notes_on_the_results": {"notes": ["The coupling changes the ground state's gap by at most a third, and on average narrows its direct gaps by under a third of the least one, so the bands are taken not to be inverted by it."]}, "run_times": {"this_property": ["HSE06 single point with band energies, 2 runs (7 atoms, 147 k-points): 19 s (bands at 5 k-points) and 25 s (bands at 6 k-points) on 16 vCPUs.", "HSE06 single point (7 atoms, 147 k-points): 14 s on 16 vCPUs (AMD EPYC).", "HSE06+SOC single point with band energies, 2 runs (7 atoms, 147 k-points): 3.2 h (bands at 1 k-point) and 3.3 h (bands at 5 k-points) on 32 vCPUs (Intel Xeon).", "Together these used 211 vCPU-hours."]}}